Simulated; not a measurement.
{"formula": "Pr2Sm3NpN6", "space_group": "C2/m", "property": "magnetic ground state among collinear orders", "method": {"name": "r²SCAN", "program": "our DFT code", "known_error": "On compounds of Ce, Yb and the actinides in our tests, it told rightly whether a magnet has a net moment or is an antiferromagnet in 29 of 41, and gave moments to 30 of 43 that have no magnetic order."}, "notes": ["The moments are spins alone, and a site's is that within a sphere whose radius is about 0.4 of its atom's shortest bond.", "A label such as N1 counts that element's sites, in the structure's order.", "The values with spin–orbit coupling rest on a further run, with no atom moved and the spins started along c. All the others leave it out. That run, and the one without it on the same k-points, are VASP's in r²SCAN, since our DFT code can't add it with our PAW files that hold 4f electrons in the core. VASP's hold them there too. A small change in an actinide's spin doesn't show that the coupling matters little.", "Pr and Sm are calculated as trivalent, with their 4f electrons held in the core, so those moments and levels are left out. Their PAW files are pslibrary's, regenerated with an added f projector that was set by agreement with VASP.", "A partly filled 5f shell has several states in r²SCAN, and a calculation can end in one that is up to 0.1 eV per atom above the lowest, with another gap and another ranking of the magnetic orders. In our tests, r²SCAN's volumes for metals with moments on uranium, plutonium or americium ran from 6% too small to 15% too large.", "The moments on neptunium are the spins alone, without the orbital moment, which opposes the spin and is usually as large or larger. The real moments on neptunium, and their order, may be quite different, and in many such metals they vanish.", "DFT can miss strong correlation in the 5f bands of neptunium, so the real states at the Fermi level may be quite different.", "The ground state's values with spin–orbit coupling are our DFT code's without it, plus the changes that VASP finds in r²SCAN, since our DFT code can't add it with our PAW files that hold 4f electrons in the core.", "r²SCAN can give a metal moments that are too large, or that the real one lacks, and can choose the wrong order."], "caution": "Some of these results are doubtful; see the notes after them.", "structure": {"cell": {"a": 6.23, "b": 10.784, "c": 6.213, "beta": 109.55}, "sites": [["Pr", "4g", 0, 0.1666, 0], ["Sm", "2c", 0, 0, 0.5], ["Sm", "4h", 0, 0.3343, 0.5], ["Np", "2b", 0, 0.5, 0], ["N", "4i", 0.2676, 0, 0.2475], ["N", "8j", 0.2396, 0.3429, 0.2474]], "relaxed_in": "r²SCAN", "starting_structure": "a calculated one from the Alexandria database"}, "values": {"magnetic_order_without_4f_moments": "antiferromagnetic", "kind_of_order_is_decided_in_this_method": false, "net_moment_without_4f_moments_μB_per_formula_unit": 0.0, "site_moments_without_4f_moments_μB": {"Np": [2.68, -2.68], "N1": [0.04, -0.04], "N2": [0.04, -0.04]}, "with_spin_orbit": {"sizes_of_spin_moments_without_4f_moments_μB": {"Np": 2.53}}, "without_it_on_the_same_k_points": {"sizes_of_spin_moments_without_4f_moments_μB": {"Np": 2.65}}, "list_of_orders": [{"order": "the ground state's order (spins opposed in 1/4 of the Np–Np pairs at 6.22 Å and all at 7.18 Å)", "energy_meV_per_magnetic_atom": -3.8}, {"order": "spins opposed in half of the Np–Np pairs at 6.22 Å and none at 7.18 Å", "energy_meV_per_magnetic_atom": -3.4}, {"order": "parallel spins", "energy_meV_per_magnetic_atom": 0}, {"order": "spins opposed in half of the Np–Np pairs at 6.22 Å and all at 7.18 Å", "energy_meV_per_magnetic_atom": 0.2}]}, "ground_state": {"method": "r²SCAN", "program": "our DFT code", "energy_above_hull_meV_per_atom": 0}, "notes_on_the_results": {"notes": ["By their coarse meshes of k-points, the list's energies can be several meV off.", "The magnetic order is undecided, since the lowest states are too close to rank with confidence. One of them has a net moment of 3.0 μB per formula unit, and the values are for another. Spins are opposed in 1/4 of the Np–Np pairs at 6.22 Å and in all at 7.18 Å. The spins form alternating (001) layers, 5.9 Å apart. With its spins parallel, the net moment is 3.02 μB per formula unit, which counts the spin outside the spheres too.", "This is the lowest state found from seven collinear starts. The list's distances and energies, per Np, are from rougher runs with fewer k-points, on the structure relaxed from parallel spins. With the two compared states relaxed and with the full k-points, this state lies 2.3 meV per Np below parallel spins. The list leaves out further states, from +1.3 up."]}}